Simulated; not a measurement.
{"formula": "Sr2CoO4", "space_group": "C2/m", "property": "magnetocrystalline anisotropy and orbital moments", "method": {"name": "r²SCAN with spin–orbit coupling, by second variation with a local stand-in for r²SCAN's exchange–correlation kernel in the spins' response", "program": "dft", "known_error": "On 20 ferromagnetic metals in our tests, given their measured structures and orders, it had the measured easy direction for 15 and the anisotropy constant within a factor of two for 10, but another order can reverse its sign."}, "notes": ["These values belong to the calculated collinear order, which may well not be the real one, and another order would have others.", "The finest k-mesh has 1,800 points, with 108 empty bands and a smearing of 0.1 eV.", "An element's sites are numbered as they come in the structure.", "The remaining notes are on the crystal's structure and ground state.", "r²SCAN+U can choose the wrong magnetic order, or give one to a crystal that really has none."], "caution": "The crystal's structure or ground state is in some doubt; see the notes after the results.", "values": {"anisotropy_constant_MJ_per_m3": null}, "structure": {"cell": {"a": 12.921, "b": 3.905, "c": 7.62, "beta": 107.19}, "sites": [["Sr", "4i", 0.3586, 0, 0.1753], ["Sr", "4i", 0.3583, 0, 0.683], ["Co", "2a", 0, 0, 0], ["Co", "2c", 0, 0, 0.5], ["O", "2b", 0, 0.5, 0], ["O", "2d", 0, 0.5, 0.5], ["O", "4i", 0.0005, 0, 0.766], ["O", "4i", 0.1528, 0, 0.5751], ["O", "4i", 0.1599, 0, 0.0818]], "relaxed_in": "r²SCAN+U (U = 2.3 eV on Co)", "starting_structure": "a calculated one from the Materials Project"}, "ground_state": {"method": "r²SCAN+U", "program": "dft", "energy_above_hull_meV_per_atom": 6, "magnetic_order": "ferromagnetic", "kind_of_order_is_decided_in_this_method": false}, "notes_on_the_results": {"notes": ["None of the figures below is given as a value, since it is an oxide or a halide that comes out as a metal, which is often false and then spoils the anisotropy.", "Spin–orbit coupling is added to the collinear state by second variation. In r²SCAN the spin moments within atomic spheres are Co1 1.83, Co2 2.05, O2 0.08, O3 0.22, O4 0.07, O5 −0.04 μB. This calculation leaves out the U, so its moments and gap differ from the ground state's. The net spin moment gives μ₀M = 0.31 T.", "The easiest direction comes out as [1 0 0.58]. Spins along [−0.03 0 1] cost 0.108 meV per magnetic atom more, and along b, the hardest, 1.256. The barrier between the first two is K = 0.188 MJ/m³, to within about 0.160 from the k-points and their smearing.", "Orbital moments within atomic spheres, in second variation, with the spins along [1 0 0.58] and then along [−0.03 0 1], and positive where parallel to the atom's spin: Co1 0.052 and 0.048; Co2 0.099 and 0.050; O2 0.000 and 0.004; O3 0.003 and −0.001; O4 0.004 and 0.004 μB.", "The remaining notes are on the crystal's structure and ground state.", "Another structure of this formula, one from the Materials Project in space group C2/m too but with its atoms arranged differently, lies 5 meV per atom below the crystal.", "The magnetic order is undecided, since the lowest states are too close to rank with confidence.", "The crystal comes out as a metal with its U, which suits insulators: a U favours moments, and an order of charges or orbitals that would open a gap can be missed."]}, "run_times": {"this_property": ["r²SCAN single point with force-theorem magnetic anisotropy, 2 runs (14 atoms, 225 k-points, spin-polarised): 59 s and 7.0 min (1,800-point k-mesh for the non-self-consistent bands) on 16 vCPUs (Intel Xeon).", "pymatgen, Ewald sums of magnetic dipoles: 2 s on 4 vCPUs (AMD EPYC).", "Together these used 2.1 vCPU-hours."]}}